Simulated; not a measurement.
{"formula": "Ba3Zn5In2O11", "space_group": "F-43m", "property": "surface energy and band edges", "of": {"face": "(1 0 0)", "terminations": ["3 Zn, with 2 O at 1.01 Å beneath it as cut", "Ba4O6, with 3 Zn at 1.10 Å beneath it as cut"]}, "method": {"name": "r²SCAN on a slab", "program": "dft"}, "notes": ["The cut breaks 14.6 Ba–O (2.75 to 3.22 Å), 6.7 Zn–O (1.92 to 1.95 Å) and 2.2 In–O (2.17 Å) bonds per nm², for the two new faces together.", "The slab's two sides differ, so its energy and stress are their means, and any pair of numbers is in the order of the terminations.", "The slab is bare and stoichiometric. A learned potential (PET-OMat) chose its cut.", "The remaining notes are on the crystal's structure and ground state.", "The gap of an oxide of Zn, Cd, In or tetravalent Sn in r²SCAN is often half the real one."], "caution": "Some of these results are doubtful; see the notes after them.", "structure": {"cell": {"a": 13.357}, "sites": [["Ba", "24f", 0.2061, 0, 0], ["Zn", "16e", 0.4169, 0.4169, 0.4169], ["Zn", "24g", 0.0818, 0.25, 0.25], ["In", "16e", 0.6651, 0.6651, 0.6651], ["O", "4a", 0, 0, 0], ["O", "4b", 0.5, 0.5, 0.5], ["O", "16e", 0.1584, 0.1584, 0.1584], ["O", "16e", 0.8315, 0.8315, 0.8315], ["O", "48h", 0.1656, 0.1656, 0.5024]], "relaxed_in": "r²SCAN", "starting_structure": "a measured one from the Crystallography Open Database", "slab": {"atoms": 126, "thickness_A": 20.0, "surface_cell": {"a": 9.44, "b": 9.44, "gamma": 90.0}}}, "values": {"mean_surface_energy_J_per_m2": null, "ionisation_energy_eV": null, "electron_affinity_eV": null}, "ground_state": {"method": "r²SCAN", "program": "dft", "energy_above_hull_meV_per_atom": 0, "magnetic_order": "none"}, "notes_on_the_results": {"notes": ["As cut, the slab has an electric field inside, from a polar cut or from charge that passes between its sides, and it wasn't relaxed. Another termination of this face needn't have one. Such a field tilts a slab's levels, and makes its energy depend on its thickness. So its figures are unreliable, and none is given as a value."], "on_the_method": {"known_error": "None applies, since it gives no value."}}, "run_times": {"this_property": ["The learned potential PET-OMat, first guess at the structure, which DFT may not use (42 atoms): 16 s on 4 vCPUs (Intel Xeon).", "The learned potential PET-OMat, screening and relaxations of candidate slabs, 5 runs: from 2.6 min (at most 128 atoms, 1 face) to 7.8 min (at most 200 atoms, 4 faces) on 16 vCPUs (AMD EPYC), summing to 22 min.", "r²SCAN single point, 19 runs: from 30 s (84 atoms, 4 k-points, cell with vacuum) to 15 min (210 atoms, 30 k-points, cell with vacuum) on 16 vCPUs, summing to 75 min.", "r²SCAN single point, 4 runs (42 atoms): from 63 s to 75 s (both of those: 36 k-points) on 4 vCPUs (AMD EPYC), summing to 4.4 min.", "r²SCAN single point (210 atoms, 36 k-points, cell with vacuum): 14 min on 32 vCPUs (AMD EPYC).", "r²SCAN relaxation in a fixed cell, 4 runs (4 k-points, cell with vacuum): from 89 s (84 atoms, 8 steps) to 3.0 min (210 atoms, 7 steps) on 16 vCPUs (AMD EPYC), summing to 8.2 min.", "r²SCAN single point with band energies, 2 runs (cell with vacuum): 4.0 min (126 atoms, 9 k-points, bands at 14 k-points) and 8.3 min (210 atoms, 6 k-points, bands at 12 k-points) on 16 vCPUs (AMD EPYC).", "r²SCAN single point with band energies (42 atoms, 16 k-points, bands at 1 k-point): 19 s on 4 vCPUs (AMD EPYC).", "HSE06 single point with band energies (42 atoms, 16 k-points, bands at 1 k-point): 55 s on 16 vCPUs (AMD EPYC).", "HSE06 single point, 2 runs (cell with vacuum): 3.1 min (84 atoms, 4 k-points) and 3.2 min (126 atoms, 2 k-points) on 16 vCPUs (AMD EPYC).", "Together these used 41 vCPU-hours.", "These runs were for 7 cuts of its faces together."]}}